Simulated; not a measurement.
{"defect": "a vacancy of O", "passivant": "Cl", "place": "0.4 Å into the amorphous In₃GaZn₂O₈ from interface 1, amorphous In₃GaZn₂O₈ under amorphous Al₂O₃", "stack": "amorphous Al₂O₃ on amorphous In₃GaZn₂O₈", "series": ["the passivants of one O vacancy (at O216, a vacancy of O) in a stack of amorphous Al₂O₃ on amorphous In₃GaZn₂O₈, by the passivant", "Cl, at the vacancy that O216 leaves in a stack of amorphous Al₂O₃ on amorphous InGa₃Zn₂O₈, and in stacks made from the same glass, by the channel's share of In among In and Ga"], "model": "The clean cell has 270 atoms and is 11.0 × 11.0 Å in the plane. It repeats 15 Å of amorphous In₃GaZn₂O₈ and 12 Å of amorphous Al₂O₃, with no vacuum. The periodic stack has 15 Å of amorphous In₃GaZn₂O₈ and 12 Å of amorphous Al₂O₃, with two abrupt interfaces and no hydrogen. Both glasses were melted and quenched together, with walls to keep their cations from mixing, on the learned potential NEP89, and then annealed on the learned potential PET-MAD, while a restraint kept the layers from polarising along the normal. This one was chosen from 8 that r²SCAN relaxed, by their energies, gaps, built-in fields and odd coordinations. It was quenched as InGaZnO₄, and In then replaced half of the Ga, evenly in depth and on the sites with more neighbours. r²SCAN aged it by keeping whichever of 882 local disturbances lowered it, and relaxed its atoms and its period at a fixed area. The glass rearranged on that replacement, with atoms moving by up to 2.1 Å, so a site may have other neighbours than in the InGaZnO₄ stack. It is one model of many possible local structures.", "method": "Plane-wave PAW DFT in our DFT code, with waves that fade out about a cutoff of 510 eV and end at 561, the one k-point (¼, ¼, ¼) and 0.01 eV of Gaussian smearing. The meta-GGA r²SCAN and the screened hybrid HSE06 each relaxed all the atoms, at a fixed lattice. The learned potential PET-MAD, which knows no charge, relaxed 52 starts of the bare defect and 46 with the passivant, and proposed their forms. Rough neutral single points, and then the relaxed states' orbitals, suggested which charges could be stable with the Fermi level between about -0.1 and 3.9 eV on HSE06's scale below. No charge past ±4 was tried, nor past ±2 in a cell that differs from the clean one only by an O atom or an added H. r²SCAN relaxed the likeliest forms, and any that were built by rule, with the charge +2, +1 or 0 when bare and +3, +2, +1 or 0 with the passivant. In each charge that the bare defect or the passivated one held, it also relaxed any new form among the lowest two that another learned potential found from those forms and 32 or more distortions. For the bare and the passivated defect that search had two rounds, whose starts and forms are counted together, repeats included. The second had more and other distortions, and handed up to twice as many forms to r²SCAN. In the end, in the model of the images, one Gaussian and its dipole were replaced, unless that gave a lower energy, by three Gaussian charges of either sign, at the defect's centre and 4 Å above and below it, which add up to its own and are fitted to the far atoms' potential. The forms were then ranked again. HSE06 relaxed the lowest of them, and further starts. Each charge's lowest state was then solved again with a free spin and a search for lower electronic states. A charge counts only if it stays at the defect, and its periodic images are removed by this study's own solution of Komsa and Pasquarello's model for layered dielectrics. The single points are only of the charges that HSE06 holds. So small a cell can't show a shallow level. A layer's band edges are calculated apart, in the same functional on a k-mesh, and lined up by the potential at its inner atoms. They are the bulk material's, and lack a thin layer's confinement, though a monolayer's are those of the lone sheet. A crystal's have r²SCAN's shift from spin–orbit coupling, which nothing else has, and a glass's lie in the tails of its bands. No energy has vibrations or temperature.", "known_errors": "Against 10 measured activation energies of H₂'s reaction with dangling bonds and of the H's loss, with zero-point terms, HSE06 was 0.35 eV off on average (16% of their size). That missed our marks, but beat predicting no change between like cases. The others' mean misses were: HISS 0.36 eV (17%), r²SCAN 0.39 eV (18%). At the Si and Ge of a channel, its barriers counted from H₂ in the gas were on average 0.33 eV too low (21%), and its energies to free an H atom 0.48 eV too high (18%). Some of the measured barriers count from H₂ dissolved in the oxide, which could move that first error by 0.1 eV (6%) either way. Those are all in Si, SiGe, SiC or SiO₂, and no other material's, passivant's or step's energy was checked. r²SCAN's anharmonic X–H stretches were on average 2.6% from 12 measured ones, some of them on free surfaces. That failed our check, as it did no better between like cases than predicting no change. Against 10 measured levels of dangling bonds at Si and SiC under SiO₂, HSE06 was 0.58 eV off on average (28% of the gap). That failed our check, as it did no better between like cases than predicting no change. On Si its +1/0 levels were on average 0.31 eV too low (28%), and its 0/−1 levels 0.13 eV too high (12%). On SiC those of a C adatom over a second-layer C, which may not be the measured centre, were 2.01 eV too high (62%). Against 46 measured levels of main-group defects in bulk crystals, placed in the middle of such stacks' channels, HSE06 gave a value for 43, and was 0.13 eV off on average (7% of the gap). That missed our marks, but beat predicting no change between like cases. Against 24 measured levels of transition metals placed likewise, HSE06 was 0.18 eV off on average (13% of the gap). That passed our check. Against 9 measured levels in insulators, which are less surely assigned, HSE06 gave a value for 7, and was 0.54 eV off on average (8% of the insulator's calculated gap), mostly too low. That missed our marks, but beat predicting no change between like cases. Against 36 measured valence offsets at insulators, HSE06 was 0.73 eV off on average (36% of their size), mostly too low. That missed our marks, but beat predicting no change between like cases. HSE06's isotropic hyperfine couplings were a median of 22% from 9 measured ones. That missed our marks, but beat predicting no change between like cases. A 4×4 k-mesh moved r²SCAN's formation energies of seven defects by up to 0.03 eV (about 1%) in a stack on Si that is 12 Å wide, and a Si vacancy's by 0.18 eV (about 5%) in one of 11 Å. The search for forms had one round unless the method says two, and it can miss a lower one, above all in a glass. After one round, a harder search put some charge over 0.1 eV lower in r²SCAN in 18 of 70 random defects, by 0.55 eV on average (19% of those formation energies) and up to 1.3. After two, a third round did so in 8 of 50 others, by 0.47 eV on average (23% of those formation energies) and up to 1.0. A state with fewer than two unpaired electrons had our DFT code's light search for lower electronic states, and its standard one lowered none of 180 such states. In 139 defects, VASP's r²SCAN levels on the same structures differed by 0.02 eV on average (0.8% of the first layer's HSE06 gap). In 73 cases drawn at random, a wider search from another seed found a passivated form over 0.1 eV lower in r²SCAN for 21, by up to 3.44 eV (74% of its binding energy). In 69 cases, VASP's r²SCAN binding energy on the same structures differed by 0.03 eV on average (0.5%).", "notes": ["In HSE06 the valence band of amorphous Al₂O₃ reaches into the gap of amorphous In₃GaZn₂O₈, to 0.17 eV, so a level or a Fermi level under that lies in that band.", "Bare: No vacancy was annealed. An ionic glass can close up around an ionised one, so charge +2 may reach lower forms, which would raise its levels. In two bulk cells of amorphous IGZO, anneals gained 0.5 to 0.9 eV, though much of that may have been the glass's own ageing.", "Bare: A level within about 1 eV of an edge of amorphous In₃GaZn₂O₈ may be that of a carrier which the glass traps by itself, beside the defect.", "Bare: At a level outside the gap of amorphous In₃GaZn₂O₈, one of the two charges would in time give its carrier to those bands. It stays at the defect here, since this thin cell's gap is wider or its own atoms hold it.", "With the passivant: Other charges were tried only in r²SCAN, which gave none that HSE06 took up. This cell can't show a shallow level."], "conventions": "Edges, levels and orbitals count from each functional's own valence edge of amorphous In₃GaZn₂O₈, where that layer comes nearest to the bare defect. A built-in field makes that edge vary with depth, which moves any energy that changes the charge. A binding energy is what it takes to remove the passivant, and a reaction energy is negative where passivation gives energy off. An energy at an edge or at mid-gap has the Fermi level there in amorphous In₃GaZn₂O₈, and each defect in its lowest held charge. Atoms keep their numbers in the clean stack, added ones follow those, and z runs across the layers. Each near atom is at its periodic image nearest the defect, so a bond may cross the cell's edge. An IAO charge is an atom's charge in our DFT code's intrinsic atomic orbitals.", "band_edges_eV": {"HSE06": {"amorphous In₃GaZn₂O₈": {"valence": 0.0, "conduction": 2.26}, "amorphous Al₂O₃": {"valence": 0.17, "conduction": 5.61}}, "HISS": {"amorphous In₃GaZn₂O₈": {"valence": 0.0, "conduction": 3.19}, "amorphous Al₂O₃": {"valence": 0.08, "conduction": 6.59}}, "TASK": {"amorphous In₃GaZn₂O₈": {"valence": 0.0, "conduction": 2.07}, "amorphous Al₂O₃": {"valence": 0.05, "conduction": 6.17}}, "r²SCAN": {"amorphous In₃GaZn₂O₈": {"valence": 0.0, "conduction": 1.18}, "amorphous Al₂O₃": {"valence": 0.16, "conduction": 4.53}}}, "binding_energy_eV": {"against a free Cl atom": {"with both in charge +1": {"HSE06": 4.36, "HISS": 4.67, "r²SCAN": 4.48}, "at the valence edge": {"HSE06": 0.61, "HISS": 0.27, "r²SCAN": 1.84}, "at mid-gap": {"HSE06": 1.74, "HISS": 1.87, "r²SCAN": 2.43}, "at the conduction edge": {"HSE06": 2.87, "HISS": 3.46, "r²SCAN": 3.02}}}, "reaction_energy_at_mid-gap_eV": {"exchanging atoms with Cl₂ molecules": {"HSE06": -0.44, "HISS": -0.66, "r²SCAN": -1.14}, "from HCl, giving off 1/2 H₂": {"HSE06": 0.54, "HISS": 0.36, "r²SCAN": -0.17}}, "effect on the gap of amorphous In₃GaZn₂O₈": {"bare, it has the charge +2 across the gap, as a fixed charge or an ionised donor; with the passivant, it has the charge +1 across the gap, as a fixed charge or an ionised donor": ["HSE06", "HISS", "r²SCAN"]}, "lowest_held_charges_as_the_Fermi_level_rises_through_that_gap": {"bare": {"HSE06": ["+2"], "HISS": ["+2"], "TASK": ["+2", "0"], "r²SCAN": ["+2"]}, "passivated": {"HSE06": ["+1"], "HISS": ["+1"], "r²SCAN": ["+1"]}}, "charge_transition_levels_eV": {"bare": {"+2/+1, which are never the lowest together in HSE06": {"HSE06": 3.75, "HISS": 4.4, "TASK": 2.56, "r²SCAN": 2.64}, "+2/0": {"HSE06": 2.89, "HISS": 3.47, "TASK": 1.93, "r²SCAN": 1.91}, "+1/0, which are never the lowest together in HSE06": {"HSE06": 2.03, "HISS": 2.54, "TASK": 1.3, "r²SCAN": 1.19}}, "passivated": "No deep level was found."}, "agreement_of_the_functionals": {"spread_of_the_binding_energy_at_mid-gap": "0.69 eV, or 40% of HSE06's binding energy", "all_give_the_reaction_with_the_elements_one_sign": true, "all_give_one_effect_on_the_gap": true}, "bare_at_mid-gap_in_HSE06": [{"charge": "+2", "net_spin_moment_mu_B": 0, "atoms": [{"atom": "Ga11", "bonds_angstrom": {"O193": 1.805, "O106": 1.855, "O264": 1.858, "O101": 1.879}, "bond_angles_degrees": [84.4, 100.5, 107.8, 108.0, 117.8, 132.1], "iao_charge": 1.13, "iao_charge_in_the_clean_stack": 1.11}, {"atom": "Al179", "bonds_angstrom": {"O112": 1.741, "O106": 1.763, "O62": 1.804, "O134": 1.811}, "bond_angles_degrees": [88.2, 107.1, 110.0, 110.2, 114.4, 124.9], "iao_charge": 1.3, "iao_charge_in_the_clean_stack": 1.27}, {"atom": "Zn47", "bonds_angstrom": {"O246": 1.813, "O240": 2.046, "O226": 2.084, "O105": 2.211}, "bond_angles_degrees": [72.7, 86.8, 99.3, 107.9, 138.9, 143.9], "iao_charge": 1.53, "iao_charge_in_the_clean_stack": 1.53}, {"atom": "Zn44", "bonds_angstrom": {"O138": 1.884, "O193": 1.902, "O74": 2.063, "O104": 2.077}, "bond_angles_degrees": [89.2, 91.6, 97.3, 110.1, 114.6, 142.3], "iao_charge": 1.51, "iao_charge_in_the_clean_stack": 1.52}, {"atom": "O264", "bonds_angstrom": {"Ga11": 1.858, "Al178": 1.897, "In14": 2.088}, "bond_angles_degrees": [91.9, 119.5, 148.6], "iao_charge": -0.86, "iao_charge_in_the_clean_stack": -1.0}, {"atom": "Al141", "bonds_angstrom": {"O111": 1.805, "O233": 1.819, "O211": 1.832, "O108": 1.876, "O139": 2.224}, "iao_charge": 1.31, "iao_charge_in_the_clean_stack": 1.3}, {"atom": "O219", "bonds_angstrom": {"Al159": 1.84, "Al145": 1.851, "Al150": 1.881}, "bond_angles_degrees": [96.6, 114.5, 136.8], "iao_charge": -0.88, "iao_charge_in_the_clean_stack": -0.88}, {"atom": "Al150", "bonds_angstrom": {"O234": 1.787, "O270": 1.806, "O233": 1.833, "O236": 1.857, "O219": 1.881}, "iao_charge": 1.32, "iao_charge_in_the_clean_stack": 1.28}], "distances_across_the_defect_angstrom": {"Ga11–Al179": 3.36, "Ga11–Zn47": 4.31, "Al179–Zn47": 4.87}, "new_bonds_angstrom": {"Ga11–O264": 1.86, "Zn44–O104": 2.08, "Zn47–O105": 2.21, "O73–Al151": 1.93, "O115–Al182": 2.15, "Al178–O199": 1.96}, "broken_bonds_angstrom": {"Zn44–O264": 2.99, "Al141–O219": 2.4, "Al150–O199": 2.93, "Al151–O233": 2.62}, "largest_move_of_a_host_atom_angstrom": {"within 5 Å": 0.78, "beyond": 0.65}, "included_correction_for_periodic_images_eV": 0.35}], "passivated_in_HSE06": [{"charge": "+1", "net_spin_moment_mu_B": 0, "atoms": [{"atom": "Cl271", "bonds_angstrom": {"Zn47": 2.458, "Al179": 2.48, "Ga11": 2.582}, "bond_angles_degrees": [77.6, 131.8, 139.8], "iao_charge": -0.34}, {"atom": "In40", "bonds_angstrom": {"O130": 2.075, "O90": 2.088, "O78": 2.088, "O246": 2.099, "O103": 2.182}, "iao_charge": 1.24, "iao_charge_in_the_clean_stack": 1.28}, {"atom": "O105", "bonds_angstrom": {"Al149": 1.747, "Al169": 1.754, "Al153": 2.12, "Zn47": 2.165}, "bond_angles_degrees": [78.1, 92.3, 114.7, 116.4, 119.1, 124.0], "iao_charge": -0.95, "iao_charge_in_the_clean_stack": -0.91}, {"atom": "Zn44", "bonds_angstrom": {"O193": 1.872, "O138": 1.881, "O74": 2.117, "O104": 2.123}, "bond_angles_degrees": [88.1, 90.1, 96.4, 105.5, 113.1, 149.0], "iao_charge": 1.51, "iao_charge_in_the_clean_stack": 1.52}, {"atom": "O264", "bonds_angstrom": {"Al178": 1.779, "Ga11": 1.974, "In14": 2.131}, "bond_angles_degrees": [89.2, 110.1, 160.5], "iao_charge": -0.9, "iao_charge_in_the_clean_stack": -1.0}, {"atom": "Zn47", "bonds_angstrom": {"O246": 1.858, "O226": 1.996, "O268": 2.096, "O105": 2.165, "Cl271": 2.458}, "iao_charge": 1.53, "iao_charge_in_the_clean_stack": 1.53}, {"atom": "O240", "bonds_angstrom": {"Al164": 1.769, "Al153": 1.828, "Al172": 1.899}, "bond_angles_degrees": [95.8, 125.3, 127.9], "iao_charge": -0.92, "iao_charge_in_the_clean_stack": -0.94}, {"atom": "O97", "bonds_angstrom": {"Al165": 1.791, "Al170": 1.825, "In9": 2.185}, "bond_angles_degrees": [104.3, 113.6, 131.2], "iao_charge": -0.88, "iao_charge_in_the_clean_stack": -0.86}], "new_bonds_angstrom": {"Ga11–O264": 1.97, "Ga11–Cl271": 2.58, "Zn44–O104": 2.12, "Zn47–O105": 2.17, "Zn47–O268": 2.1, "Zn47–Cl271": 2.46, "O105–Al153": 2.12, "Al179–Cl271": 2.48}, "broken_bonds_angstrom": {"In40–O105": 3.32, "Zn44–O264": 2.68, "Zn47–O240": 2.85, "O97–Al187": 2.4, "Al165–O222": 2.64}, "largest_move_of_a_host_atom_angstrom": {"within 5 Å": 0.97, "beyond": 0.38}, "included_correction_for_periodic_images_eV": 0.03, "near_atoms_angstrom": {"Cl271": [0.0, 0.0, 0.0], "Zn47": [-2.09, 1.23, 0.39], "Al179": [2.43, 0.2, 0.47], "Ga11": [0.68, -2.45, 0.47], "O106": [2.29, -1.56, 0.75], "O62": [1.9, 1.58, 1.57], "O246": [-2.76, 0.26, -1.05], "O112": [2.67, 0.52, -1.24], "O193": [0.03, -2.87, -1.16], "O226": [-1.41, 1.78, 2.18], "Al192": [0.35, 1.81, 2.57], "O85": [-0.84, -0.71, -3.05], "O101": [-0.11, -2.42, 2.2], "O215": [0.32, 0.16, 3.4], "Al164": [-0.93, -1.12, 3.15], "Ga18": [-2.47, -1.14, -2.21], "Zn43": [0.61, -2.14, -2.82], "O240": [-2.49, -0.49, 2.63], "O268": [-2.01, 3.31, 0.2], "O103": [-2.18, 2.32, -2.84], "Al153": [-3.16, 1.2, 2.87], "O105": [-4.16, 1.45, 1.01], "O264": [1.1, -4.31, 0.98], "O138": [0.72, 4.58, -0.97], "Al178": [0.82, -3.89, 2.68], "In40": [-4.05, 1.34, -2.3], "Zn44": [0.12, -4.71, -1.49], "In14": [1.71, 4.66, 0.82], "O78": [-3.61, -0.3, -3.52], "Al172": [-4.15, -1.38, 2.82], "Al149": [-5.27, 0.21, 0.47], "O130": [5.46, 0.34, -1.25], "Al169": [-4.63, 3.09, 1.41], "O74": [-1.78, 5.42, -1.86], "O104": [0.61, -4.9, -3.54], "O90": [-4.87, 2.97, -3.31], "Al165": [3.34, -0.1, 9.13], "O97": [3.92, -0.57, 10.76], "Al170": [-5.37, -0.03, 11.11], "In9": [2.93, -0.52, 12.71]}}], "higher_forms_with_the_passivant": {"charge +1": {"HSE06": [{"eV_higher": 0.03, "net_spin_moment_mu_B": 0, "new_bonds_angstrom": {"Ga11–O264": 1.96, "Ga11–Cl271": 2.59, "Zn44–O104": 2.12, "Zn47–O105": 2.24, "Zn47–Cl271": 2.35, "O105–Al153": 2.11, "Al179–Cl271": 2.47}, "broken_bonds_angstrom": {"In40–O105": 3.23, "Zn44–O264": 2.73}}], "r²SCAN": [{"eV_higher": 0.05, "net_spin_moment_mu_B": 0, "new_bonds_angstrom": {"Ga11–O264": 1.97, "Ga11–Cl271": 2.6, "Zn44–O104": 2.13, "Zn47–O105": 2.24, "Zn47–Cl271": 2.35, "O105–Al153": 2.1, "Al179–Cl271": 2.47}, "broken_bonds_angstrom": {"In40–O105": 3.22, "Zn44–O264": 2.67}}]}}, "charges_tried_and_not_held_with_the_passivant": {"r²SCAN": {"+3": "a hole lay in the stack's own filled states, wholly or in part", "+2": "a hole lay in the stack's own filled states, wholly or in part", "0": "an electron lay in the stack's own empty states, wholly or in part"}}, "run_times": ["r²SCAN relaxation in our DFT code, 33 runs (269 to 270 atoms): 64 to 1,010 s each on 16 vCPUs (AMD EPYC, Intel Xeon).", "search of the defect's forms with the learned potential PET-MAD, 4 runs (269 to 270 atoms): 177 to 473 s each on 16 vCPUs (AMD EPYC, Intel Xeon).", "r²SCAN single point with a search for lower states in our DFT code, 5 runs (269 to 270 atoms): 127 to 345 s each on 16 vCPUs (AMD EPYC).", "r²SCAN rough single points on the proposed forms in our DFT code, 8 runs (269 to 270 atoms): 81 to 176 s each on 16 vCPUs (AMD EPYC, Intel Xeon).", "relaxations with a learned potential, and not DFT, 8 runs (269 to 270 atoms): 7 to 19 s each on one shared H100.", "HSE06 relaxation in our DFT code, 3 runs (270 atoms): 20 to 32 s each on one H200.", "HSE06 single point with a search for lower states in our DFT code (270 atoms): 598 s on 32 vCPUs (AMD EPYC).", "HSE06 relaxation in our DFT code, 2 runs (269 atoms): 356 to 534 s each on 16 vCPUs (AMD EPYC).", "HSE06 relaxation in our DFT code (269 atoms): 533 s on 32 vCPUs (AMD EPYC).", "HSE06 single point with a search for lower states in our DFT code, 3 runs (269 to 270 atoms): 34 to 74 s each on one H200.", "HSE06 single point with a search for lower states in our DFT code (269 atoms): 43 s on one H100.", "HISS single point with a search for lower states in our DFT code, 4 runs (269 to 270 atoms): 50 to 78 s each on one H200.", "HISS single point with a search for lower states in our DFT code (270 atoms): 909 s on 32 vCPUs (Intel Xeon).", "TASK single point with a search for lower states in our DFT code, 4 runs (269 to 270 atoms): 136 to 351 s each on 16 vCPUs (AMD EPYC)."]}